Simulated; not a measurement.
{"material": "amorphous MgZrO₃ on 4H-SiC", "family": "amorphous insulators on GaN and silicon carbide", "design": {"channel": "4H-SiC", "host": "Mg", "guest": "Zr", "share": 0.5, "nitrogen": 0}, "what": "one cell of amorphous MgZrO₃", "formula": "Mg22Zr22O66", "method": "Quenched from the melt with the learned potential PET-MAD, which also gave the vibrations, and relaxed with its cell in r²SCAN (our DFT code). The gap with vibrations is from one snapshot, so its difference from the gap at rest is noisy. A gap is at Γ. It passes over one filled level for every 20 anions, and up to as many empty ones that are spread over fewer than ten atoms. The optical permittivity is from r²SCAN in VASP.", "check_against_measurements": {"summary": "Barriers for holes were compared with 18 photoemission values from three groups, mostly of simple oxides on GaN. A change of insulator within one group's values was 0.63 eV off, against 1.03 eV for predicting no change, but among the metal oxides alone it was hardly better than predicting no change. Barriers for electrons failed the same check (1.6 eV off, no better than no change), and oxynitrides, the interface's own dipole and the other properties are unchecked.", "properties": {"barrier for holes": {"bar": "missed, with an error in a change of 0.63 eV, where 0.5 was allowed and predicting no change gives 1.03", "least_change_taken_as_resolved": "0.65 eV"}}, "failed": {"barrier for electrons": "an error in a change of 1.63 eV, against a bar of 0.50 and 1.60 for predicting no change"}}, "caveats": ["The hybrid's gaps of these glasses can miss those of real films by about 2 eV either way. Silica's is 9.9 eV against a measured 8.9 (Afanas'ev and Stesmans, 2000), and MgO's barriers on GaN are 2.3 eV for holes and 0.1 for electrons, against a measured 1.2 and 2.8 (Supardan and colleagues, 2019)."], "caution": "Some of these results are doubtful; see the notes after them.", "quench_ps": 13.8, "partly_crystallised": false, "density_g_cm3": 4.422, "optical_permittivity_zz": 3.781, "gap_ev": {"r2scan": 4.171, "hse06": 5.258, "dielectric_dependent_pbe0": 6.162, "dielectric_dependent_pbe0_with_vibrations": 5.767}, "cations": {"Mg": {"anions_around": 5.091, "median_bond_angstrom": 2.048}, "Zr": {"anions_around": 6.273, "median_bond_angstrom": 2.119}}, "largest_force_left_ev_angstrom": 0.018, "structure_from_learned_potential": {"lattice_angstrom": [[11.173, 0.0, 0.0], [0.0, 11.173, 0.0], [0.0, 0.0, 11.173]], "sites_fractional": [["Zr", 0.9016, 0.114, 0.1995], ["O", 0.1039, 0.6976, 0.1372], ["O", 0.8525, 0.955, 0.1251], ["Zr", 0.1873, 0.3727, 0.2104], ["Mg", 0.2325, 0.0764, 0.1383], ["Zr", 0.1306, 0.8551, 0.2414], ["O", 0.3431, 0.0618, 0.7533], ["Mg", 0.117, 0.1227, 0.3805], ["Mg", 0.5805, 0.7664, 0.2029], ["O", 0.3134, 0.8101, 0.8521], ["Mg", 0.4422, 0.4714, 0.6264], ["O", 0.5904, 0.95, 0.209], ["Zr", 0.7403, 0.8226, 0.7176], ["Mg", 0.5226, 0.4151, 0.2039], ["Mg", 0.8684, 0.8563, 0.2754], ["Mg", 0.3549, 0.2172, 0.9929], ["O", 0.7307, 0.3076, 0.8904], ["Zr", 0.1895, 0.7389, 0.9834], ["Mg", 0.2626, 0.9844, 0.8923], ["O", 0.664, 0.6162, 0.5077], ["O", 0.3883, 0.1648, 0.1849], ["O", 0.0059, 0.7623, 0.346], ["O", 0.1864, 0.5292, 0.3472], ["Zr", 0.7493, 0.3344, 0.0668], ["O", 0.9113, 0.757, 0.6661], ["O", 0.462, 0.0367, 0.4186], ["Mg", 0.9095, 0.3727, 0.4382], ["O", 0.5999, 0.1423, 0.7392], ["O", 0.4321, 0.0517, 0.9818], ["O", 0.1291, 0.6423, 0.6125], ["O", 0.2719, 0.7717, 0.3247], ["O", 0.6481, 0.8581, 0.5623], ["O", 0.4951, 0.8005, 0.386], ["Zr", 0.4651, 0.708, 0.8694], ["Zr", 0.3285, 0.2344, 0.7062], ["Zr", 0.6282, 0.2394, 0.5952], ["O", 0.4521, 0.63, 0.7098], ["O", 0.6668, 0.1331, 0.4564], ["O", 0.8293, 0.9673, 0.768], ["O", 0.7144, 0.1799, 0.1818], ["Mg", 0.0242, 0.7705, 0.5221], ["O", 0.6693, 0.0552, 0.9581], ["O", 0.5528, 0.3064, 0.0548], ["O", 0.5952, 0.4054, 0.6927], ["Zr", 0.785, 0.1421, 0.8195], ["Zr", 0.1769, 0.4858, 0.5288], ["O", 0.5216, 0.3069, 0.3404], ["O", 0.3303, 0.6312, 0.9887], ["Zr", 0.0696, 0.2514, 0.9735], ["O", 0.7333, 0.3825, 0.4889], ["Mg", 0.9994, 0.5239, 0.9969], ["O", 0.9026, 0.2393, 0.0632], ["O", 0.3532, 0.4691, 0.1919], ["Mg", 0.7325, 0.8996, 0.0135], ["O", 0.0976, 0.1998, 0.1761], ["O", 0.2397, 0.0023, 0.2996], ["Zr", 0.3219, 0.9194, 0.4447], ["O", 0.397, 0.3197, 0.8535], ["O", 0.8913, 0.4776, 0.7032], ["O", 0.5487, 0.5365, 0.9323], ["O", 0.8143, 0.7805, 0.9069], ["O", 0.5353, 0.5985, 0.2542], ["O", 0.8084, 0.2098, 0.6482], ["Mg", 0.9642, 0.8476, 0.8243], ["O", 0.0506, 0.6764, 0.8865], ["O", 0.198, 0.9033, 0.0675], ["O", 0.6044, 0.753, 0.0256], ["O", 0.8836, 0.222, 0.3523], ["O", 0.0412, 0.3827, 0.5485], ["Mg", 0.9955, 0.3205, 0.72], ["Zr", 0.3619, 0.6116, 0.315], ["Mg", 0.6978, 0.2708, 0.3369], ["Zr", 0.7148, 0.6296, 0.945], ["O", 0.2254, 0.281, 0.3696], ["O", 0.9591, 0.1773, 0.8424], ["Mg", 0.0303, 0.5968, 0.2721], ["Zr", 0.5115, 0.727, 0.5566], ["O", 0.57, 0.8472, 0.7998], ["Mg", 0.3659, 0.463, 0.9977], ["O", 0.1183, 0.9186, 0.783], ["Mg", 0.2296, 0.7928, 0.6862], ["O", 0.3782, 0.8337, 0.5975], ["O", 0.1597, 0.8817, 0.5408], ["O", 0.0481, 0.4029, 0.8807], ["Mg", 0.8483, 0.1071, 0.4904], ["Zr", 0.5554, 0.1004, 0.107], ["O", 0.8951, 0.5338, 0.3695], ["Mg", 0.5127, 0.0181, 0.8272], ["O", 0.6981, 0.6396, 0.7602], ["O", 0.0439, 0.4597, 0.1555], ["Zr", 0.3893, 0.2006, 0.3812], ["O", 0.8017, 0.9687, 0.3857], ["O", 0.2831, 0.4154, 0.646], ["O", 0.2614, 0.0927, 0.5171], ["O", 0.2015, 0.1281, 0.968], ["Zr", 0.133, 0.0473, 0.6433], ["O", 0.4004, 0.5745, 0.4831], ["O", 0.2377, 0.3465, 0.0373], ["O", 0.8214, 0.5118, 0.0217], ["Mg", 1.0, 0.6084, 0.7307], ["Zr", 0.7253, 0.5711, 0.337], ["Mg", 0.5659, 0.3621, 0.869], ["O", 0.7442, 0.7302, 0.2627], ["O", 0.0134, 0.0876, 0.5277], ["O", 0.4442, 0.2636, 0.5625], ["Zr", 0.6261, 0.9552, 0.3976], ["O", 0.7038, 0.4229, 0.2276], ["O", 0.1519, 0.2166, 0.7127], ["O", 0.0185, 0.9953, 0.2784], ["Zr", 0.7357, 0.5027, 0.6354]]}, "structure_after_r2scan": {"lattice_angstrom": [[11.361, -0.084, 0.047], [-0.084, 10.995, -0.348], [0.047, -0.348, 10.827]], "sites_fractional": [["Zr", 0.9259, 0.126, 0.1942], ["O", 0.0992, 0.7106, 0.1355], ["O", 0.8706, 0.9602, 0.129], ["Zr", 0.196, 0.3862, 0.2053], ["Mg", 0.2121, 0.0869, 0.1492], ["Zr", 0.1421, 0.8621, 0.255], ["O", 0.2869, 0.0517, 0.7303], ["Mg", 0.0955, 0.1755, 0.417], ["Mg", 0.5771, 0.767, 0.204], ["O", 0.3158, 0.8118, 0.8498], ["Mg", 0.4494, 0.4577, 0.6173], ["O", 0.5991, 0.9596, 0.2068], ["Zr", 0.7419, 0.8022, 0.7121], ["Mg", 0.5259, 0.4067, 0.2033], ["Mg", 0.8769, 0.8557, 0.2738], ["Mg", 0.3417, 0.2134, 0.984], ["O", 0.7384, 0.3004, 0.8867], ["Zr", 0.1789, 0.7504, 0.9736], ["Mg", 0.2736, 0.9831, 0.9025], ["O", 0.6707, 0.6234, 0.5181], ["O", 0.3631, 0.1825, 0.166], ["O", 0.0104, 0.7712, 0.3521], ["O", 0.1916, 0.5505, 0.3357], ["Zr", 0.7683, 0.334, 0.0657], ["O", 0.9052, 0.7295, 0.6702], ["O", 0.4616, 0.038, 0.4584], ["Mg", 0.9073, 0.3881, 0.4456], ["O", 0.6035, 0.1194, 0.7302], ["O", 0.4331, 0.0568, 0.9698], ["O", 0.1302, 0.6331, 0.6093], ["O", 0.2756, 0.7904, 0.3483], ["O", 0.6416, 0.8642, 0.5698], ["O", 0.5095, 0.7859, 0.3802], ["Zr", 0.4579, 0.7009, 0.8768], ["Zr", 0.3158, 0.2344, 0.6856], ["Zr", 0.6219, 0.2277, 0.5923], ["O", 0.462, 0.617, 0.7079], ["O", 0.6789, 0.1283, 0.4458], ["O", 0.8314, 0.952, 0.7568], ["O", 0.7405, 0.1792, 0.1659], ["Mg", 0.0209, 0.7605, 0.5318], ["O", 0.6686, 0.0507, 0.9563], ["O", 0.5679, 0.3, 0.0499], ["O", 0.6018, 0.3968, 0.6962], ["Zr", 0.7821, 0.1288, 0.813], ["Zr", 0.1971, 0.4764, 0.5107], ["O", 0.5368, 0.2434, 0.2912], ["O", 0.3118, 0.631, 0.9774], ["Zr", 0.0758, 0.2709, 0.9336], ["O", 0.7191, 0.3747, 0.4805], ["Mg", 0.9909, 0.5362, 0.0004], ["O", 0.9283, 0.2471, 0.0508], ["O", 0.3634, 0.4752, 0.1804], ["Mg", 0.725, 0.9137, 0.0458], ["O", 0.1073, 0.2198, 0.2207], ["O", 0.2656, 0.0223, 0.3119], ["Zr", 0.3018, 0.9533, 0.4836], ["O", 0.4028, 0.303, 0.843], ["O", 0.9023, 0.4536, 0.6362], ["O", 0.5403, 0.5324, 0.9401], ["O", 0.794, 0.7892, 0.9221], ["O", 0.5452, 0.5905, 0.2516], ["O", 0.8034, 0.2092, 0.6488], ["Mg", 0.9499, 0.8241, 0.8434], ["O", 0.0344, 0.6711, 0.891], ["O", 0.2084, 0.9096, 0.0785], ["O", 0.5776, 0.7614, 0.0236], ["O", 0.8911, 0.2181, 0.3607], ["O", 0.0683, 0.3537, 0.4999], ["Mg", 0.9805, 0.2904, 0.6738], ["Zr", 0.3718, 0.6268, 0.316], ["Mg", 0.7078, 0.2606, 0.3309], ["Zr", 0.7052, 0.6342, 0.965], ["O", 0.2781, 0.3381, 0.3756], ["O", 0.9648, 0.1452, 0.8231], ["Mg", 0.0322, 0.604, 0.2719], ["Zr", 0.5069, 0.7348, 0.5709], ["O", 0.5619, 0.8254, 0.7801], ["Mg", 0.3658, 0.4683, 0.9909], ["O", 0.1065, 0.8959, 0.8226], ["Mg", 0.2187, 0.7911, 0.6904], ["O", 0.3619, 0.8239, 0.5938], ["O", 0.138, 0.9008, 0.5716], ["O", 0.0193, 0.42, 0.854], ["Mg", 0.8521, 0.0964, 0.4929], ["Zr", 0.5518, 0.1233, 0.1122], ["O", 0.8916, 0.5438, 0.3672], ["Mg", 0.5375, 0.9998, 0.8366], ["O", 0.7121, 0.62, 0.7793], ["O", 0.0503, 0.4642, 0.1478], ["Zr", 0.3786, 0.1888, 0.3652], ["O", 0.7996, 0.9412, 0.4076], ["O", 0.2848, 0.4154, 0.6491], ["O", 0.249, 0.1394, 0.5162], ["O", 0.185, 0.1255, 0.9684], ["Zr", 0.0984, 0.0498, 0.7061], ["O", 0.4, 0.5691, 0.4788], ["O", 0.23, 0.3556, 0.0162], ["O", 0.8177, 0.5175, 0.0303], ["Mg", 0.0056, 0.5721, 0.7316], ["Zr", 0.7254, 0.5815, 0.3307], ["Mg", 0.5695, 0.3548, 0.8713], ["O", 0.7488, 0.7262, 0.2273], ["O", 0.0082, 0.1156, 0.5675], ["O", 0.451, 0.2742, 0.5509], ["Zr", 0.6241, 0.952, 0.4034], ["O", 0.7056, 0.418, 0.2326], ["O", 0.1449, 0.2393, 0.7446], ["O", 0.0366, 0.0097, 0.2877], ["Zr", 0.7358, 0.497, 0.6305]]}, "notes_on_the_results": {"known_limit": "Against 12 measured cases on GaN and SiC, ten of this method's conduction edges were within about 0.8 eV, as often high as low. MgO's was about 3 eV too low, and that of an oxide of Al and Ti 1.5 eV too high. So a change in the barrier for electrons between insulators was no better than predicting none. "}, "run_times": ["r²SCAN and HSE06 on the channel's crystal in our DFT code (8 atoms): 8 s on 16 vCPUs (Intel Xeon).", "melt, quench and vibrations of the glass with PET-MAD, 6 runs (110 atoms): 1,913 to 2,056 s each on 4 vCPUs (AMD EPYC).", "r²SCAN relaxation of the glass in our DFT code, 6 runs (110 atoms): 125 to 583 s each on 16 vCPUs (AMD EPYC).", "levels of the glass in our DFT code, once with HSE06 and twice with dielectric-dependent PBE0, 6 runs (110 atoms): 225 to 669 s each on 16 vCPUs (AMD EPYC).", "melt and quench of the insulator on the channel with PET-MAD, 10 runs (285 atoms): 1,089 to 1,690 s each on 16 vCPUs (AMD EPYC, Intel Xeon).", "r²SCAN relaxation of the stack in our DFT code, 10 runs (381 atoms): 170 to 395 s each on 16 vCPUs (AMD EPYC, Intel Xeon)."]}